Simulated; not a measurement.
{"formula": "CaNiGa2", "space_group": "Cmcm", "property": "surface energy and work function", "of": {"face": "(0 1 0)", "termination": "Ca, with 2 Ga at 1.15 Å beneath it as cut"}, "method": {"name": "r²SCAN on a slab", "program": "dft", "known_error": "In our r²SCAN tests, work functions were 0.2 eV too low on average and up to 0.7 (37 faces of 16 crystals), and five elements' mean surface energies within 21% of measurement; compounds' are untested."}, "notes": ["The slab has no spin, so any moment that Ni would take up at the face is left out.", "The surface stress is rough: in our test on one face of a metal, it went from 0.8 to 1.9 N/m with the mesh and the thickness.", "The cut breaks 28.9 Ca–Ga (3.32 Å), 7.2 Ca–Ca (3.63 Å) and 7.2 Ca–Ni (2.85 Å) bonds per nm², for the two new faces together.", "The slab is bare and stoichiometric. A learned potential (PET-OMat) chose its cut and starting positions, from which r²SCAN relaxed it. A reconstruction may have been missed, and no other thickness was tried."], "structure": {"cell": {"a": 4.012, "b": 10.402, "c": 6.889}, "sites": [["Ca", "4c", 0, 0.055, 0.25], ["Ni", "4c", 0, 0.7815, 0.25], ["Ga", "8f", 0, 0.3345, 0.0574]], "relaxed_in": "r²SCAN", "starting_structure": "a measured one from the Crystallography Open Database", "slab": {"atoms": 24, "thickness_A": 15.6, "surface_cell": {"a": 4.01, "b": 6.89, "gamma": 90.0}}}, "values": {"surface_energy_J_per_m2": 0.89, "work_function_eV": 2.4, "tensile_surface_stress_averaged_over_directions_N_per_m": 0.1, "outer_atoms_move_out_from_slab_middle_A": {"Ca": -0.22}}, "ground_state": {"method": "r²SCAN", "program": "dft", "energy_above_hull_meV_per_atom": 5, "magnetic_order": "none"}, "run_times": {"this_property": ["The learned potential PET-OMat, first guess at the structure, which DFT may not use (8 atoms): 10 s on 4 vCPUs (AMD EPYC).", "The learned potential PET-OMat, screening and relaxations of candidate slabs, 3 runs (at most 112 atoms): from 28 s (1 face) to 3.4 min (13 faces) on 16 vCPUs, summing to 4.7 min.", "r²SCAN relaxation in a fixed cell, 3 runs (cell with vacuum): from 27 s (16 atoms, 81 k-points, 5 steps) to 1.9 min (48 atoms, 24 k-points, 7 steps) on 16 vCPUs (AMD EPYC), summing to 2.9 min.", "r²SCAN single point, 6 runs: from 16 s (8 atoms, 1,960 k-points) to 73 s (48 atoms, 48 k-points, cell with vacuum) on 16 vCPUs (AMD EPYC), summing to 4.0 min.", "Together these used 3.1 vCPU-hours.", "These runs were for 3 cuts of its faces together."]}}